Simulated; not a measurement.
{"formula": "Nb4O5", "space_group": "P4_2/nmc", "property": "core-level shift in X-ray photoemission", "of": {"line": "Nb 3d", "reference": "niobium, in space group 229"}, "method": {"name": "r²SCAN without spin–orbit coupling, with a core electron taken out of one atom in a supercell of 72 atoms, and the valence electrons relaxed (ΔSCF). Our own script subtracts the reference crystal's result", "program": "VASP 6.6.1, with our DFT code and pydefect 0.10.1 for a charged supercell's images", "known_error": "Our only tests on magnets were ten lines of Fe, Co, Ni, NiO, Co₃Sn₂S₂, CuBi₂O₄ and VN (to which r²SCAN gives moments), of which divalent Cu's lay 1.5 eV below the measured one, and the others from 0.7 below to 0.4 above, while in ionic oxides without moments most lines were about 1 eV too high."}, "notes": ["The hole leaves the supercell charged. The screening part includes a correction of +0.08 eV for its periodic images, with the electrons' permittivity of 23.3 to 32.5 that our DFT code gives in PBEsol+U.", "Counted from the valence band's top, as the known error's measurements of such crystals are too, a shift tells as much of that top as of the atom's charge. Counted from the Fermi level, as most spectra are, the line would lie higher by up to that top's real distance from the conduction band. The top is r²SCAN's, whose error differs between kinds of state, so a small shift between two crystals with unlike tops may be the functional's.", "A positive shift is a higher binding energy than the reference's. The initial-state part is from the level's depth in the ground state, and the screening part is positive where the hole is screened less well than in the reference. Satellites, vibrations and surfaces are left out.", "The level's depth is from the crystal's own cell, and the screening part from two runs of the supercell with the same settings, with the hole and without. There the hole's atom is a species of its own, and the others may have softer PAW files.", "The reference was calculated at its measured structure.", "The remaining notes are on the crystal's structure and ground state.", "r²SCAN can choose the wrong magnetic order, or give one to a crystal that really has none."], "caution": "The crystal's structure or ground state is in some doubt; see the notes after the results.", "values": {"binding_energy_from_the_valence_band_top_eV": 204.13, "binding_energy_shift_eV": 1.83, "initial_state_part_eV": 1.63, "screening_part_eV": 0.19, "counted_from": "the valence band's top", "reference_counted_from": "the Fermi level"}, "structure": {"origin_choice": 2, "cell": {"a": 6.657, "c": 4.818}, "sites": [["Nb", "8g", 0.25, 0.046, 0.0456], ["O", "2a", 0.75, 0.25, 0.75], ["O", "8f", 0.5365, 0.4635, 0.25]], "relaxed_in": "r²SCAN", "starting_structure": "a measured one from the Crystallography Open Database"}, "ground_state": {"method": "r²SCAN", "program": "our DFT code", "energy_above_hull_meV_per_atom": 14, "magnetic_order": "antiferromagnetic"}, "notes_on_the_results": {"notes": ["The spins were started in the crystal's antiferromagnetic order. The reference, niobium, is calculated with no moments allowed, so any shift includes what the moments themselves do.", "The remaining notes are on the crystal's structure and ground state.", "In r²SCAN, a gap as narrow as this crystal's is often half the real one, or less."]}, "run_times": {"this_property": ["Our DFT code, PBEsol+U DFPT permittivity and Born charges with their ground state (36 atoms, 72 k-points, 360-point k-mesh for the field's response in a reduced basis, spin-polarised): 20 min on 32 vCPUs (AMD EPYC).", "pydefect, image-charge correction: 2 s on 4 vCPUs (Intel Xeon).", "Its runs, timed or not, include those on its reference."]}}